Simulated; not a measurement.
{"formula": "CsLiYCl5", "space_group": "C2/c", "property": "refractive index and optical absorption", "method": {"name": "r²SCAN+rVV10 by independent particles, moved to HSE06's gap, without excitons, local fields, phonons or spin–orbit coupling", "program": "dft", "known_error": "In our tests on 54 crystals with direct gaps over 1.2 eV, it missed the refractive index measured below the gap by 3% on average, while Abbe numbers were about a quarter too high, and absorption near the edge was often only half the measured."}, "notes": ["The onsets rest on HSE06's gap, which is too narrow in such halides, and leave out excitons, which lower a real edge and so take back part of that error. In our tests on five, that gap lay from 1.5 eV under the measured edge of absorption to 0.3 above it.", "The remaining notes are on the crystal's structure and ground state.", "The gap of a halide in r²SCAN+rVV10 is typically 25 to 35% too narrow, by our tests."], "structure": {"cell": {"a": 8.801, "b": 12.08, "c": 9.886, "beta": 110.43}, "sites": [["Cs", "4e", 0, 0.3487, 0.25], ["Li", "4e", 0, 0.6896, 0.25], ["Y", "4a", 0, 0, 0], ["Cl", "4e", 0, 0.0718, 0.25], ["Cl", "8f", 0.0987, 0.1994, 0.6004], ["Cl", "8f", 0.1997, 0.4253, 0.9312]], "relaxed_in": "r²SCAN+rVV10", "starting_structure": "a calculated one from the Alexandria database"}, "values": {"refractive_index_at_long_wavelengths": 1.64, "electronic_permittivity": 2.7, "refractive_index_at_589_nm": 1.66, "refractive_index_at_589_nm_by_polarisation": {"at 17° from c": 1.65, "at 37° from a": 1.67, "along b": 1.67}, "birefringence_at_long_wavelengths": 0.023, "birefringence_at_589_nm": 0.025, "abbe_number": 43, "onset_of_direct_absorption_at_1_per_μm_eV": 6.39, "onset_above_band_gap_eV": 0.19, "onset_of_direct_absorption_at_10_per_μm_eV": 6.61, "direct_absorption_at_589_nm_per_μm": 0, "efficiency_of_an_ideal_solar_cell_0.5_μm_thick_by_direct_absorption_percent": 0.0}, "ground_state": {"method": "r²SCAN+rVV10", "program": "dft", "energy_above_hull_meV_per_atom": 59, "magnetic_order": "none"}, "notes_on_the_results": {"notes": ["Every transition is moved up by 0.94 eV, which makes the least direct gap 6.21 eV, as in HSE06. That is also its band gap, to within 0.02 eV.", "The transition across r²SCAN+rVV10's least direct gap, at Γ, is forbidden or nearly so: its Kane energy 2|p|²/m is under 0.01 eV. The first transition at that point whose mean Kane energy is 1 eV or more lies 0.42 eV higher.", "The polarisations' onsets lie close together: their spread, from where one reaches 1 per μm to where all do, is 0.06 eV.", "Up to 13 eV, the mean ε₂, smoothed by 0.1 eV, has peaks of 3.6 at 7.0 eV and 3.6 at 9.6 eV."]}, "run_times": {"this_property": ["HSE06 single point with band energies (16 atoms, 12 k-points, bands at 4 k-points): 12 s on 16 vCPUs (AMD EPYC).", "r²SCAN+rVV10 single point with independent-particle optics (16 atoms, 45 k-points, 154 bands, k·p interpolation between the k-points): 14 s on 16 vCPUs (AMD EPYC).", "r²SCAN+rVV10 single point with independent-particle optics (16 atoms, 45 k-points, 1 k-point for the optics, 57 empty bands): 19 s on 16 vCPUs (Intel Xeon).", "Together these used 12 vCPU-minutes."]}}